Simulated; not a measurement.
{"formula": "Zr6Zn6N", "space_group": "Fd-3m", "property": "phonon-limited electrical resistivity", "method": {"name": "An attempt at harmonic phonons and their coupling to the electrons by linear response in r²SCAN, without spin–orbit coupling, and then at the Boltzmann equation, whose result our own script scales to the converged plasma energy", "program": "dft", "known_error": "In our tests it gave 0.35 to 1.6 times the measured resistivities of 37 compounds, and typically 0.85 times."}, "notes": ["The DFT code relaxed the crystal again in r²SCAN, where its volume is the same. Linear response gave its harmonic phonons and their coupling to the electrons, on a mesh that stands for a supercell 12 Å wide. The electrons' smearing of 0.4 eV, with which the phonons were calculated, can hide a weak charge-density wave. For the sums over the Fermi surface, the phonons and their coupling were interpolated onto a much denser mesh."], "caution": "Some of these results are doubtful; see the notes after them.", "values": {"resistivity_300K_microohm_cm": null}, "structure": {"origin_choice": 2, "cell": {"a": 12.027}, "sites": [["Zr", "48f", 0.4345, 0.125, 0.125], ["Zn", "16c", 0, 0, 0], ["Zn", "32e", 0.2054, 0.2054, 0.2054], ["N", "8b", 0.375, 0.375, 0.375]], "relaxed_in": "r²SCAN", "starting_structure": "a guess, made by putting other elements into another crystal's structure, and relaxing or resizing it with learned potentials"}, "ground_state": {"method": "r²SCAN", "program": "dft", "energy_above_hull_meV_per_atom": 5, "magnetic_order": "ferromagnetic", "kind_of_order_is_decided_in_this_method": false}, "notes_on_the_results": {"notes": ["No value is given. The ground state has moments, which a run in PBEsol didn't keep, and this calculation is of the crystal without them.", "Its Fermi surface has features that are too fine for the mesh. There were 2 runs, in which the phonons' mesh, the k-points and the Fermi surface's mesh stood for supercells of the following widths. At 12, 36 and 96 Å, the Fermi surface wasn't well resolved, and λ was 1.36. At 12, 36 and 144 Å, the same happened. No larger mesh was tried, by our limits on a calculation's memory and time. The run's numbers follow all the same. They may be far off.", "By the Boltzmann equation, phonons give a perfect crystal 291 μΩ cm at 300 K.", "Carriers, in r²SCAN: a plasma energy of 1.96 eV, 1.29 states per eV per atom at the Fermi level, and a root mean square speed of 0.14 × 10⁶ m/s. The density of states is averaged over much less than 0.1 eV, and a mean over that range differs from it.", "Scattering: λ = 1.36, and λ_tr = 1.28 with each collision counted by how much it turns the current. Half of λ_tr comes from phonons under 17.4 meV. The lifetime, by Drude's formula, is 4.39 fs.", "In μΩ cm, the resistivity is 1207 λ_tr over the square of the plasma energy in eV, times 0.95 for how fully 300 K excites the phonons, and times 0.76 for the rest: the current favours the states that scatter least, and the bands change within kT of the Fermi level. With only the temperature and the phonons' excitation changed, as in Ziman's formula, it rises by 0.368% per K at 300 K, and falls to 45.0 μΩ cm at 77 K, where that formula errs high. Half of the resistivity at 77 K comes from phonons under 14.9 meV.", "The mean free path, weighted by the current, is 1.03 nm. That is so short that a real crystal's resistivity would begin to saturate, below this value. A square wire 8 nm wide along an edge of the cubic cell would have 320 μΩ cm, if its walls scatter every electron diffusely. Wires in other directions may differ: in our two tests on cubic metals, they gave up to 7% more in NiAl, and about twice as much in ReO₃.", "By Drude's formula, the resistivity is scaled from the plasma energy on the Fermi surface's mesh to the converged one. The mean free path isn't scaled, and its change with the mesh isn't given. With an eighth of the points on the mesh for the Fermi surface, the resistivity comes out within 1%, and the wire's differs by 1%. The density of states on the mesh for the Fermi surface is 13% above the converged one, so λ is probably about as much too high. The figure that is given for the states at the Fermi level is the converged one, and not the mesh's. These numbers are from the run at 12, 36 and 144 Å. At q = (0.5, 0.5, 0.5) in the reciprocal axes of the cell that is given, where a distortion would double the primitive cell, the phonons are merely interpolated, so an instability there could be missed.", "Its λ is over 1.3, and one so large is often overstated. In our test, three compounds with one got about two to four times the λ that measurements give. The resistivity rises with λ. The Fermi level lies on a narrow peak, where the density of states is 59% above its mean over about 0.2 eV either way. The smeared phonons don't feel that peak, and scattering would wash it out, so λ may be too high. Spin fluctuations are left out, and if they are strong here they would add to the resistivity.", "The remaining notes are on the crystal's structure and ground state.", "The magnetic order is undecided, since the lowest states are too close to rank with confidence. DFT often gives a metal weak moments that the real one lacks, so this one's may not be real."]}, "run_times": {"this_property": ["r²SCAN single point, 2 runs (26 atoms): 12 s (3×3×3 k-mesh) and 24 s (6×6×6 k-mesh) on 4 vCPUs (AMD EPYC).", "r²SCAN relaxation (26 atoms, 5×5×5 k-mesh, 4 steps): 11 s on 16 vCPUs (AMD EPYC).", "r²SCAN DFPT electron–phonon coupling with its ground state, Boltzmann resistivity and Eliashberg equations, 2 runs (26 atoms, 108 k-points, 4-point q-mesh): 1.7 h (2,048-point fine k- and q-mesh) and 1.9 h (6,912-point fine k- and q-mesh) on 60 vCPUs (Intel Xeon).", "Together these used 221 vCPU-hours."]}}